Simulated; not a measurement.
{"formula": "Cu3GaGe", "space_group": "Pmmn", "property": "Bader charges", "method": {"name": "r²SCAN, with Bader's analysis of the density", "program": "our DFT code", "known_error": "In our tests on over 100 crystals, our DFT code's and VASP's mean charges of an element differed by 0.01 e in the median, and by about 0.3 e at most, in perchlorates, where our DFT code's match a calculation with all the electrons."}, "notes": ["Sites are numbered by element in the order of the structure's list, and are given only where an element's atoms differ by 0.05 e or more.", "A Bader charge is not an oxidation state: in a salt it's usually smaller, and in an alloy it also counts how the atoms share the space.", "Our own script averages the atoms' charges, and gives any maximum of the density on a bond between two like atoms of a non-metal or metalloid to those atoms.", "Electrons between the atoms, as in an electride, count as an atom's unless the density has a maximum there."], "structure": {"origin_choice": 2, "cell": {"a": 4.019, "b": 5.019, "c": 6.821}, "sites": [["Cu", "2a", 0.25, 0.25, 0.0842], ["Cu", "4e", 0.25, 0.5037, 0.7449], ["Ga", "2b", 0.25, 0.75, 0.1214], ["Ge", "2a", 0.25, 0.25, 0.4345]], "relaxed_in": "r²SCAN", "starting_structure": "a calculated one from the Alexandria database"}, "values": {"mean_charges_e": {"Cu": -0.08, "Ga": 0.26, "Ge": 0.0}, "charges_of_unlike_sites_e": {"Cu1": -0.13, "Cu2": -0.06}, "mean_basin_volumes_Å3": {"Cu": 12.3, "Ga": 13.8, "Ge": 18.0}}, "ground_state": {"method": "r²SCAN", "program": "our DFT code", "energy_above_hull_meV_per_atom": 89, "magnetic_order": "none"}, "run_times": {"this_property": ["Our DFT code, r²SCAN single point with Bader charges (10 atoms, 630 k-points): 73 s on 4 vCPUs (Intel Xeon)."]}}